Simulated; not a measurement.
{"formula": "Cs2Hg3Se4", "space_group": "Ibam", "property": "effective masses", "method": {"name": "r²SCAN+rVV10 without spin–orbit coupling or phonons, as the bare bands' conductivity masses, averaged over each edge's carriers at 300 K", "program": "The DFT code and BoltzTraP2 26.3.1", "known_error": "In our tests against HSE06 with spin–orbit coupling, r²SCAN's mean masses were 8% off for the electrons of 12 semiconductors and 13% off for the holes of nine, which were mostly too light."}, "notes": ["A carrier's mass is the harmonic mean over directions.", "The distance to the next band is the least at one k-point, among the states within 0.1 eV of the edge.", "Spin–orbit coupling on its heavy atoms can change the masses markedly.", "The remaining notes are on the crystal's structure and ground state.", "The gap in r²SCAN+rVV10 is typically 20 to 30% too narrow, by our tests."], "values": {"electron_mass_mₑ": 0.24, "electron_masses_by_direction_mₑ": {"along c": 0.19, "along a": 0.26, "along b": 0.31}, "electron_density_of_states_mass_mₑ": 0.24, "effective_density_of_conduction_states_at_300_K_per_cm3": 2.9e+18, "conduction_bottom_at": "Γ", "distance_to_the_next_conduction_band_eV": 0.64, "hole_mass_mₑ": 2.7, "hole_masses_by_direction_mₑ": {"along b": 2.0, "along c": 2.4, "along a": 5.6}, "hole_density_of_states_mass_mₑ": 4.7, "effective_density_of_valence_states_at_300_K_per_cm3": 2.5e+20, "valence_top_at": "Γ", "distance_to_the_next_valence_band_eV": 0.0}, "structure": {"cell": {"a": 6.456, "b": 12.11, "c": 14.77}, "sites": [["Cs", "8j", 0.2326, 0.3811, 0], ["Hg", "4a", 0, 0, 0.25], ["Hg", "8g", 0, 0.3366, 0.25], ["Se", "16k", 0.2184, 0.133, 0.1385]], "relaxed_in": "r²SCAN+rVV10", "starting_structure": "a calculated one from the Materials Project"}, "ground_state": {"method": "r²SCAN+rVV10", "program": "dft", "energy_above_hull_meV_per_atom": 0, "magnetic_order": "none"}, "run_times": {"this_property": ["r²SCAN+rVV10 single point with band energies, 6 runs (18 atoms, 24 k-points): from 15 s (bands at 30 k-points) to 1.7 min (bands at 320 k-points) on 16 vCPUs (AMD EPYC), summing to 5.2 min.", "BoltzTraP2, band interpolation and Boltzmann transport (18 atoms, 7 bands, 645 irreducible k-points): 15 s on 4 vCPUs (AMD EPYC).", "Together these used 84 vCPU-minutes."]}}